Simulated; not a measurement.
{"formula": "Ag2CdSiSe3S", "space_group": "Cm", "property": "point defect", "of": {"defect": "F on Se's site", "site": ["Se", "2a", 0.6703, 0, 0.2408]}, "method": {"name": "DD-RSH-CAM supercell at one k-point, with the atoms held where r²SCAN+rVV10 left them after a search in PBEsol, and corrected for its size", "program": "VASP 6.6.1, with our DFT code for the band gap and the permittivities, and pydefect 0.10.1 for the correction", "known_error": "Seventeen donors' levels were 0.19 eV from measured ones on average, but the six deeper than 0.1 eV were 0.4 off and the worst 1.7."}, "notes": ["Charges from +1 to −1 were calculated, in a supercell of 48 atoms whose images lie 10.8 Å apart. There, at one mean-value k-point, away from Γ, VASP relaxed 13 defect structures with PBEsol, and then, with r²SCAN+rVV10, the best at each charge that the defect held. A relaxation stops, often at its first step in the second functional, once it is predicted to gain under 4 meV more in the first or 8 meV in the second, and that gain is counted. One that runs out of steps may have up to 50 meV left. The size correction (after Kumagai and Oba) uses a static permittivity of 8.9 to 10.6 by axis. Of two sites it is on the one that is lowest at a charge of +1, by 0.05 eV in PBEsol. Its other charges were started only there, and on another site its levels may differ.", "Only the nearest neighbours are listed, so longer bonds may be left out.", "A shallow level's depth isn't the hybrid's own, since the model takes its mass and permittivity from the study in r²SCAN.", "The remaining notes are on the crystal's structure and ground state.", "r²SCAN+rVV10 puts Cu's and Ag's filled d levels too high, so such a compound's gap is typically 0.6 to 1.1 eV too narrow, and can close."], "caution": "Some of these results are doubtful; see the notes after them.", "values": {"host_band_gap_eV": 1.92, "stable_charges": [1, 0], "transition_levels": [{"charges": "+1/0", "above_valence_band_eV": 1.89, "below_conduction_band_eV": 0.02, "kind": "shallow donor"}]}, "structure": {"cell": {"a": 8.05, "b": 8.149, "c": 7.134, "beta": 123.69}, "sites": [["Ag", "4b", 0, 0.2303, 0], ["Cd", "2a", 0.5122, 0, 0.4839], ["Si", "2a", 1.0114, 0, 0.4836], ["Se", "2a", 0.6703, 0, 0.2408], ["Se", "4b", 0.1157, 0.2221, 0.7178], ["S", "2a", 0.1257, 0, 0.2758]], "relaxed_in": "r²SCAN+rVV10", "starting_structure": "a calculated one from the Open Quantum Materials Database"}, "ground_state": {"method": "r²SCAN+rVV10", "program": "our DFT code", "energy_above_hull_meV_per_atom": 43, "magnetic_order": "none"}, "notes_on_the_results": {"notes": ["VASP then ran DD-RSH-CAM on three of the defect's structures and on the perfect cell, with the atoms held. Those are the states that were stable in r²SCAN or might become so, and the hybrid hasn't tested any other charge. The valence-band top is the perfect cell's highest level, moved by r²SCAN's step from its k-point to the true top, and the gap of 1.9 eV is DD-RSH-CAM's by our DFT code. DD-RSH-CAM's share of exact exchange falls from 100% at short range to 15% at long range, which is the inverse of the crystal's electronic permittivity, and is half way between at 0.4 Å.", "As the Fermi level rises through the gap, the defect's charge goes from +1 to 0. (+1/0) is shallow: no deeper state of its electron was found, and a hydrogen-like model with a calculated band mass of 0.16 free-electron masses binds it by roughly 0.023 eV. No negative state was found to be stable in the gap (though the crossing (+1/−1) lies only 0.09 eV inside the conduction band).", "Counting from the valence-band top, the study from r²SCAN+rVV10's energies, in HSE06's gap of 1.5 eV, has (+1/−1) at 1.46 eV. That puts (+1/−1) 0.05 eV below HSE06's conduction-band bottom.", "At a charge of +1, it has 1 Si at 1.61 Å, where Se had 1 Si at 2.29 Å, 2 Ag at 2.65 Å and 1 Cd at 2.66 Å (of which 2 Ag are now 3.78 to 3.86 Å away and 1 Cd is now 3.63 Å away), and lies 0.8 Å off the site, and 2 Ag atoms have moved 0.7 Å away from the defect's site.", "At a charge of +1, DD-RSH-CAM leaves a force of 0.7 eV/Å, net of any in the perfect cell, on an atom, so that state might gain up to some tenths of an eV by relaxing."]}, "run_times": {"this_property": ["Our DFT code, r²SCAN DFPT permittivity and Born charges with their ground state (8 atoms, 128 k-points, 432-point k-mesh for the density and further k-points of its own for the field's response): 2.3 min on 16 vCPUs (AMD EPYC).", "Our DFT code, RPA@r²SCAN dielectric matrix at one q-point with its ground state (8 atoms, 4 k-points, 812 empty bands, 150 eV screening cutoff): 22 s on 16 vCPUs (AMD EPYC).", "Our DFT code, DD-RSH-CAM single point (8 atoms, 75 k-points): 84 s on 16 vCPUs (AMD EPYC).", "Our DFT code, DD-RSH-CAM's screened stand-in single point with band energies (8 atoms, 75 k-points, bands at 2 k-points): 2.0 min on 16 vCPUs (AMD EPYC).", "Our DFT code, r²SCAN single point, 2 runs (8 atoms): 14 s (60 k-points) and 16 s (200 k-points) on 4 vCPUs.", "Our DFT code, r²SCAN single point with band energies, 3 runs (8 atoms): from 15 s (128 k-points, bands at 10 k-points) to 46 s (128 k-points, bands at 173 k-points) on 4 vCPUs, summing to 81 s.", "Our DFT code, HSE06 single point with band energies (8 atoms, 75 k-points, bands at 2 k-points): 1.7 min on 16 vCPUs (AMD EPYC).", "Our DFT code, r²SCAN DFPT Γ-point phonons, permittivity and Born charges with their ground state (8 atoms, 128 k-points, 432-point k-mesh for the density and further k-points of its own for the field's response): 2.0 min on 16 vCPUs (AMD EPYC).", "pydefect, finite-size charge corrections, 14 runs: 2 to 3 s each on 4 vCPUs (AMD EPYC), summing to 37 s.", "Its runs, timed or not, include those on the perfect crystal, and the semilocal search for the defect's structures."]}}